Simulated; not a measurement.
{"formula": "YbNi5", "space_group": "P6/mmm", "property": "relaxed structure and formation energy", "method": {"name": "r²SCAN", "program": "our DFT code", "known_error": "On magnetic metals in our tests, it missed measured formation enthalpies by 0.08 eV per atom and volumes by 2% on average."}, "notes": ["A learned potential took the relaxation's first steps, and DFT finished it. No distortion of lower symmetry was looked for, except any that an order of spins or orbitals brings, so the crystal may be unstable against one.", "The values with spin–orbit coupling rest on a further run, with no atom moved and the spins started along c. All the others leave it out. In our tests on six compounds, our DFT code and VASP differed by 0.01 eV per atom on average in the coupling's effect on the formation energy.", "The hull is built from a list of measured and predicted phases of these elements, in the same method. Most of those were relaxed by a learned potential and then loosely by DFT, which in a few left the potential's cell as it was.", "In our tests the cohesive energies of 22 transition metals missed by 0.4 eV per atom on average, and a compound carries its elements' errors in proportion.", "The states at the Fermi level are averaged over about 0.1 eV.", "A label such as Ni1 counts that element's sites, in the structure's order.", "The formation energy is relative to fcc Yb and ferromagnetic fcc Ni.", "Our list of phases has no other structure of this formula, so none was compared.", "r²SCAN binds trivalent Yb too weakly, by about 0.6 eV for each Yb atom beyond its usual error, and divalent YbCl₂ by 0.4, in our tests against measurement. It also puts Yb's filled 4f levels too high, which narrows the gap of a compound of divalent Yb or closes it.", "r²SCAN can give a metal moments that are too large, or that the real one lacks, and can choose the wrong order."], "caution": "Some of these results are doubtful; see the notes after them.", "values": {"formation_energy_eV_per_atom": -0.202, "energy_above_hull_meV_per_atom": 0, "cohesive_energy_eV_per_atom": 4.42, "band_gap_eV": 0.0, "states_at_fermi_level_per_eV_per_atom": 1.52, "unenhanced_sommerfeld_coefficient_mJ_per_K2_per_mol_of_atoms": 3.58, "density_g_per_cm3": 9.83, "volume_Å3_per_atom": 13.14, "magnetic_order": "ferromagnetic", "kind_of_order_is_decided_in_this_method": false, "net_moment_μB_per_formula_unit": 2.77, "formation_energy_with_spin_orbit_eV_per_atom": -0.22, "band_gap_with_spin_orbit_eV": 0.0, "states_at_fermi_level_with_spin_orbit_per_eV_per_atom": 1.94, "dimensions_of_bonding": 3, "is_polar": false, "nearest_neighbours_Å": {"Ni–Ni": 2.4, "Yb–Ni": 2.79}, "neighbours": {"Yb": "18 Ni (6 at 2.79 and 12 at 3.10 Å)", "Ni1": "9 Ni (6 at 2.40 and 3 at 2.79 Å) and 3 Yb at 2.79 Å", "Ni2": "8 Ni (4 at 2.40 and 4 at 2.42 Å) and 4 Yb at 3.10 Å [icosahedron]"}, "shortest_distances_of_other_pairs_Å": {"Yb–Yb": 3.9}, "lowest_mixture_of_other_formulas": [{"formula": "Yb5Ni19", "space_group": "R-3m", "share_of_atoms": 0.8, "formation_energy_eV_per_atom": -0.24, "structure_is_by_analogy": true}, {"formula": "Ni", "share_of_atoms": 0.2}], "energy_above_that_mixture_meV_per_atom": -10}, "measured": ["Measured at an unlisted temperature: a = 4.847 Å and c = 3.962 Å (Buschow, Journal of the Less-Common Metals 26, 329, 1972; COD 1537958). The relaxed volume is 2.2% smaller.", "The measured magnetic order of its Yb atoms is ferromagnetic, from magnetic susceptibility and magnetisation, at low temperature (Hodges et al., The European Physical Journal B, 2007).", "The measured Curie temperature of its Yb atoms is 0.55 K, by Mössbauer spectroscopy (Hodges et al., The European Physical Journal B, 2007).", "The measured direction of the moments of its Yb atoms is along c, by Mössbauer spectroscopy (Hodges et al., The European Physical Journal B, 2007).", "A real order can be non-collinear, or repeat over a longer distance than any of the few arrangements that are calculated.", "Measured: density 9.65 g/cm³ (CaCu5 type, X-ray density from lattice constants).", "Measured: formation enthalpy -125.4 kJ/mol.", "Measured: formation enthalpy -0.2166 eV/atom.", "Measured: saturation moment per atom 0.6 μB (CaCu5 type, along c, saturation moment per rare earth ion, Ni non-magnetic).", "Measured: volume 13.44 Å³/atom (diffraction).", "Measured: volume 13.41 Å³/atom (diffraction)."], "structure": {"cell": {"a": 4.832, "c": 3.899}, "sites": [["Yb", "1a", 0, 0, 0], ["Ni", "2c", "1/3", "2/3", 0], ["Ni", "3g", 0.5, 0, 0.5]], "relaxed_in": "r²SCAN", "before_relaxation": {"source": "a measured one from the Crystallography Open Database", "space_group": "P6/mmm", "cell": {"a": 4.847, "c": 3.962}, "sites": [["Yb", "1a", 0, 0, 0], ["Ni", "2c", "1/3", "2/3", 0], ["Ni", "3g", 0.5, 0, 0.5]]}}, "notes_on_the_results": {"notes": ["The relaxed crystal is itself among the listed phases, one from the Materials Project, and the Materials Project or the COD lists a sample in its space group.", "The magnetic order is undecided, since the lowest states are too close to rank with confidence.", "Spin–orbit coupling's change in the states at the Fermi level is so large that it may come from a sharp peak in the density of states, and is then unreliable."]}, "run_times": {"relaxation_and_ground_state": ["Our DFT code, r²SCAN single point, 14 runs: from 10 s (6 atoms, 640 k-points, light settings) to 4.9 min (6 atoms, 1,300 k-points, spin-polarised) on 4 vCPUs (AMD EPYC), summing to 30 min.", "Our DFT code, r²SCAN single point, 3 runs (spin-polarised, light settings): from 56 s to 4.5 min (both of those: 12 atoms, 320 k-points) on 16 vCPUs (AMD EPYC), summing to 7.4 min.", "Our DFT code, r²SCAN single point, 2 runs (12 atoms, spin-polarised): 4.4 min (384 k-points, light settings) and 8.8 min (700 k-points) on 32 vCPUs (AMD EPYC).", "Our DFT code, r²SCAN relaxation, 2 runs (6 atoms, spin-polarised): 44 s (640 k-points, 5 steps) and 55 s (1,300 k-points, 4 steps) on 16 vCPUs (AMD EPYC).", "Our DFT code, r²SCAN single point, with its SCF unconverged, 2 runs (12 atoms, spin-polarised): 3.1 min (700 k-points) and 5.9 min (384 k-points, light settings) on 16 vCPUs (AMD EPYC).", "Our DFT code, r²SCAN single point with band energies (6 atoms, 1,400 k-points, bands at 234 k-points, spin-polarised): 39 s on 16 vCPUs (AMD EPYC).", "Our DFT code, r²SCAN single point with density of states (6 atoms, 288 k-points, 2,304-point k-mesh for the density of states, spin-polarised): 53 s on 4 vCPUs (AMD EPYC).", "Our DFT code, r²SCAN+SOC single point with density of states (6 atoms, 288 k-points, 2,304-point k-mesh for the density of states): 82 s on 16 vCPUs (AMD EPYC).", "Together these used 14 vCPU-hours."]}}